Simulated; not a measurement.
{"material": "amorphous SiO₂/largely crystalline HfO₂ with an oxide layer of 50% Nd and 50% Sc", "family": "dipole layers between amorphous silica and largely crystalline hafnia", "design": {"dopant": "Sc", "codopant": "Nd", "share": 50}, "added_cations_1e14_per_cm2": {"Nd": 3.63, "Sc": 3.63}, "method": "Learned potentials made this structure. NEP89 quenched the two films, and PET-MAD relaxed them, and then, with every mass set to 25 u, melted the middle of the stack at 5000 K, held it at 3200 K for 4.5 ps, cooled it to 1400 K in 9 ps and then to 100 K, and relaxed it. r²SCAN in our DFT code at 500 eV (PAW, Γ point, dipole correction) then relaxed it for up to 12 steps, towards 0.12 eV/Å. Atoms tagged 0 stayed where the potentials put them, and those tagged 2 moved as one body. The undoped stacks' and crystalline oxides' values were calculated beforehand in our DFT code, with the same PAW files. A threshold shift is the vacuum step of a blank, which is the same stack with a layer of HfO₂, less this stack's. The learned potential is poor for open 4f shells, so it melted La in place of Nd, and only the DFT relaxation tells the two apart. There Nd is trivalent, with its 4f electrons held in the core, so their levels are left out of the gap.", "check_against_measurements": "This method missed its check: for six elements, differences between mean shifts were 0.32 V off, where 0.25 was allowed and predicting no change gives 0.44. That supports a large change's direction, and not its size. The other quantities are unchecked. No measured shift was compared for Nd. Measured with Sc alone, in other stacks: −0.05 V for a whole film of its oxide, with fixed charge taken out (Adachi et al., ECS Transactions 11(4), 157, 2007).", "limits": "There is no silicon channel, gate metal or fixed charge, and the layer was put at the interface by hand. The potentials have no explicit long-range electrostatics. PET-MAD's energies favour large dipoles more than r²SCAN's do, so it probably exaggerates differences between layers. The slab's free faces can set its gap. The melt's height is fixed by an assumed volume for each oxide, which the added thickness mostly repeats.", "note": "This is one small glass. Its step scatters from glass to glass by 0.6 to 1.2 V, depending on the layer, so only the mean of many is a prediction. A state's shares are as our DFT code divides it among the atoms, and another division would give other shares.", "caution": "Some of these results are doubtful; see the notes after them.", "zero_of_the_shifts": "The blank only adds HfO₂ to HfO₂, which should shift nothing, yet its vacuum step lies 0.26 ± 0.05 V from that of the stack with no layer, for an unknown cause. So the zero of these shifts is unsure by about that much, and those from the blank were mostly more negative than the measured ones.", "threshold_shift_of_all_cells_V": {"mean": -0.433, "standard_error": 0.063, "cells": 128, "mean_from_the_stack_with_no_layer": -0.168}, "r2SCAN": {"vacuum_step_hafnia_less_silica_eV": -1.457, "slab_gap_eV": 4.186, "highest_filled_state_shares": {"O": 0.96, "Si": 0.0, "Hf": 0.04, "Sc": 0.0, "Nd": 0.0}, "lowest_empty_state_shares": {"O": 0.39, "Si": 0.0, "Hf": 0.59, "Sc": 0.02, "Nd": 0.01}, "threshold_shift_V": -0.367, "largest_force_left_eV_per_angstrom": 0.107, "dopants": {"Nd": {"effective_coordination_number": 4.82, "oxygen_bond_angstrom": 2.351, "share_of_its_oxygens_on_Si": 0.67, "share_of_its_oxygens_on_Hf": 0.27}, "Sc": {"effective_coordination_number": 5.25, "oxygen_bond_angstrom": 2.092, "share_of_its_oxygens_on_Si": 0.3, "share_of_its_oxygens_on_Hf": 0.75}}, "Si_O_Si_bridges": 40, "oxygens_on_one_Si": 16, "O_O_bonds": 0}, "structure_from_the_learned_potentials": {"cell_angstrom": [10.5, 10.5, 29.0], "elements": "O Si O O O O O O Si Si O O O Si O O O Si O O Si O O O Si Si O Si Si Si Si O O O O O O Si Si O Si O Si O O O O O Si Si O O O Si O O O Si O O Si O Si O O Si Si O O O O O Hf O O O Hf O O O O O O O O O Hf O Hf O O O O O O O Hf O O O O O Hf O Hf O O O Hf O Hf Hf Hf O O O Hf O Hf Hf O O O Hf Hf O Hf O Hf O O Hf O O O Hf O Hf Hf Hf O Hf O O O O O O Sc O O Sc Sc O O Nd Nd Sc O O Nd O O Nd", "tags": "11000011000111110101000110110001100010001001010111000100100101010110100021211122221122221212212211122111121222221212111121122122212211111212211111111111111111111111", "positions_angstrom": [[10.238, 4.05, 12.242], [0.805, 1.151, 9.301], [7.84, 9.416, 5.657], [8.157, 5.403, 7.447], [1.144, 0.239, 5.904], [3.814, 4.537, 5.645], [3.336, 7.523, 10.766], [7.21, 0.898, 9.562], [5.002, 1.686, 6.18], [2.759, 5.348, 6.607], [5.724, 2.92, 5.434], [3.82, 1.524, 12.268], [1.824, 6.105, 13.483], [5.128, 1.129, 11.422], [8.265, 2.796, 11.369], [4.247, 5.686, 12.416], [7.448, 3.324, 8.955], [8.867, 4.362, 11.431], [1.737, 1.59, 8.026], [6.952, 3.972, 14.82], [8.158, 5.497, 5.819], [0.932, 2.723, 5.706], [3.029, 6.828, 6.026], [9.237, 4.865, 9.905], [10.447, 10.004, 14.286], [9.995, 9.21, 8.71], [9.824, 8.64, 10.214], [0.965, 3.174, 11.64], [6.322, 9.556, 6.223], [4.019, 7.942, 6.642], [8.679, 4.283, 8.497], [5.224, 5.731, 10.014], [7.904, 5.364, 12.162], [1.177, 5.092, 6.506], [6.14, 9.698, 7.841], [0.122, 8.522, 5.661], [3.217, 3.75, 13.862], [4.744, 5.787, 8.504], [5.435, 4.437, 5.888], [9.903, 0.354, 8.759], [4.718, 7.491, 16.419], [5.652, 0.36, 5.563], [0.051, 3.935, 6.284], [3.876, 6.492, 15.457], [9.838, 3.474, 7.679], [5.727, 2.569, 10.888], [8.956, 8.503, 7.697], [2.183, 4.27, 11.526], [2.916, 2.131, 13.474], [7.194, 2.404, 10.228], [4.578, 7.365, 8.078], [5.369, 8.294, 5.81], [9.338, 4.465, 5.33], [4.647, 6.748, 11.172], [8.583, 6.984, 5.419], [2.973, 9.179, 6.551], [0.544, 2.488, 10.236], [1.333, 9.26, 6.508], [5.412, 1.902, 7.725], [1.41, 2.123, 12.818], [9.041, 8.372, 6.075], [4.785, 0.33, 9.98], [1.845, 1.586, 6.406], [9.955, 8.777, 15.317], [5.596, 4.886, 7.451], [2.82, 5.005, 12.835], [5.822, 0.574, 8.72], [3.397, 1.702, 5.997], [1.083, 9.124, 13.516], [3.217, 5.222, 8.19], [0.969, 8.95, 8.065], [6.674, 5.241, 5.19], [6.49, 7.716, 23.384], [3.136, 1.234, 14.765], [10.446, 5.978, 23.757], [1.248, 6.285, 19.834], [8.401, 4.309, 19.355], [9.277, 2.853, 16.25], [2.388, 9.474, 23.805], [5.193, 9.466, 23.754], [2.706, 4.219, 21.98], [10.487, 4.23, 21.794], [4.732, 9.152, 16.137], [8.841, 2.486, 20.143], [2.388, 5.968, 23.798], [7.962, 0.72, 21.993], [6.488, 0.717, 23.381], [7.634, 9.47, 23.81], [1.277, 4.195, 19.857], [10.493, 0.721, 21.797], [4.013, 7.416, 17.908], [10.438, 2.481, 23.748], [2.712, 0.719, 21.989], [9.605, 0.559, 18.019], [5.243, 7.711, 21.796], [7.965, 7.724, 22.0], [0.406, 2.126, 17.321], [1.279, 6.032, 16.53], [7.639, 7.944, 13.848], [5.236, 4.216, 21.788], [2.382, 2.473, 23.799], [3.889, 2.493, 20.102], [6.049, 0.085, 17.102], [9.161, 9.337, 20.214], [2.944, 0.842, 19.311], [10.495, 7.735, 21.805], [1.395, 3.446, 16.271], [7.959, 4.225, 21.987], [3.826, 5.968, 22.271], [7.629, 2.47, 23.799], [9.077, 5.974, 22.284], [1.238, 4.222, 23.377], [0.955, 7.2, 14.958], [5.242, 0.712, 21.793], [3.442, 9.507, 20.091], [5.191, 5.962, 23.749], [2.911, 7.621, 19.506], [4.161, 0.729, 17.732], [10.116, 7.622, 19.617], [0.241, 9.467, 17.186], [5.187, 2.469, 23.746], [1.205, 8.666, 18.876], [9.635, 6.283, 15.135], [1.244, 7.724, 23.387], [1.239, 0.723, 23.382], [3.986, 5.967, 20.194], [3.828, 9.469, 22.276], [7.634, 5.967, 23.808], [9.072, 2.474, 22.274], [4.801, 4.424, 17.259], [10.444, 9.482, 23.768], [3.823, 2.47, 22.27], [2.713, 4.397, 18.541], [1.713, 0.479, 17.612], [6.535, 3.727, 19.013], [6.631, 3.902, 16.736], [1.319, 2.185, 19.356], [6.484, 4.218, 23.376], [8.455, 0.572, 19.619], [9.081, 9.474, 22.288], [2.713, 7.722, 21.992], [4.602, 4.237, 19.369], [10.315, 4.054, 18.497], [6.494, 1.912, 16.49], [7.538, 9.974, 15.933], [1.835, 8.727, 16.128], [9.408, 8.009, 17.762], [6.759, 0.066, 18.9], [8.092, 7.987, 15.769], [1.615, 0.163, 10.258], [8.185, 5.005, 17.462], [3.031, 10.37, 16.129], [2.877, 4.825, 16.475], [5.873, 7.576, 11.78], [6.297, 7.049, 16.268], [6.399, 5.996, 13.707], [8.073, 1.681, 14.636], [10.039, 4.831, 16.412], [6.252, 0.37, 12.303], [8.955, 6.017, 20.162], [1.538, 8.732, 11.199], [0.277, 0.572, 15.501], [9.26, 0.025, 13.337], [7.687, 9.066, 11.905]]}, "structure_after_r2SCAN": {"cell_angstrom": [10.5, 10.5, 29.0], "elements": "O Si O O O O O O Si Si O O O Si O O O Si O O Si O O O Si Si O Si Si Si Si O O O O O O Si Si O Si O Si O O O O O Si Si O O O Si O O O Si O O Si O Si O O Si Si O O O O O Hf O O O Hf O O O O O O O O O Hf O Hf O O O O O O O Hf O O O O O Hf O Hf O O O Hf O Hf Hf Hf O O O Hf O Hf Hf O O O Hf Hf O Hf O Hf O O Hf O O O Hf O Hf Hf Hf O Hf O O O O O O Sc O O Sc Sc O O Nd Nd Sc O O Nd O O Nd", "tags": "11000011000111110101000110110001100010001001010111000100100101010110100021211122221122221212212211122111121222221212111121122122212211111212211111111111111111111111", "positions_angstrom": [[10.375, 4.014, 12.188], [0.834, 1.092, 9.294], [7.84, 9.416, 5.657], [8.157, 5.403, 7.447], [1.144, 0.239, 5.904], [3.814, 4.537, 5.645], [3.364, 7.397, 10.741], [7.271, 0.886, 9.506], [5.002, 1.686, 6.18], [2.759, 5.348, 6.607], [5.724, 2.92, 5.434], [3.93, 1.446, 12.259], [1.904, 5.971, 13.218], [5.248, 1.071, 11.437], [8.409, 2.712, 11.316], [4.379, 5.526, 12.324], [7.448, 3.324, 8.955], [8.984, 4.29, 11.396], [1.737, 1.59, 8.026], [6.966, 3.705, 14.516], [8.158, 5.497, 5.819], [0.932, 2.723, 5.706], [3.029, 6.828, 6.026], [9.309, 4.84, 9.878], [10.52, 9.796, 14.064], [9.995, 9.21, 8.71], [9.804, 8.601, 10.2], [1.056, 3.065, 11.602], [6.322, 9.556, 6.223], [4.019, 7.942, 6.642], [8.679, 4.283, 8.497], [5.316, 5.706, 9.972], [7.983, 5.262, 12.093], [1.177, 5.092, 6.506], [6.14, 9.698, 7.841], [0.122, 8.522, 5.661], [3.279, 3.648, 13.819], [4.744, 5.787, 8.504], [5.435, 4.437, 5.888], [9.903, 0.354, 8.759], [4.83, 7.18, 16.131], [5.652, 0.36, 5.563], [0.051, 3.935, 6.284], [4.044, 6.168, 15.145], [9.838, 3.474, 7.679], [5.854, 2.517, 10.948], [8.956, 8.503, 7.697], [2.348, 4.055, 11.427], [2.983, 2.014, 13.439], [7.285, 2.366, 10.212], [4.578, 7.365, 8.078], [5.369, 8.294, 5.81], [9.338, 4.465, 5.33], [4.703, 6.68, 11.141], [8.583, 6.984, 5.419], [2.973, 9.179, 6.551], [0.558, 2.409, 10.225], [1.333, 9.26, 6.508], [5.412, 1.902, 7.725], [1.478, 2.012, 12.787], [9.041, 8.372, 6.075], [4.877, 0.307, 9.997], [1.845, 1.586, 6.406], [10.051, 8.556, 15.073], [5.596, 4.886, 7.451], [2.945, 4.862, 12.707], [5.858, 0.579, 8.707], [3.397, 1.702, 5.997], [1.148, 8.945, 13.256], [3.217, 5.222, 8.19], [0.969, 8.95, 8.065], [6.674, 5.241, 5.19], [6.627, 7.322, 23.061], [3.252, 1.117, 14.714], [10.583, 5.583, 23.434], [1.373, 5.907, 19.503], [8.517, 3.932, 19.034], [9.308, 2.5, 15.916], [2.525, 9.08, 23.481], [5.33, 9.071, 23.43], [2.843, 3.824, 21.657], [10.624, 3.835, 21.471], [4.827, 8.833, 15.83], [8.948, 2.104, 19.823], [2.525, 5.574, 23.475], [8.099, 0.325, 21.67], [6.625, 0.322, 23.057], [7.771, 9.076, 23.487], [1.39, 3.804, 19.524], [10.63, 0.326, 21.474], [4.132, 7.083, 17.61], [10.575, 2.087, 23.425], [2.849, 0.324, 21.666], [9.696, 0.212, 17.724], [5.38, 7.316, 21.472], [8.102, 7.329, 21.676], [0.463, 1.781, 16.956], [1.4, 5.697, 16.199], [7.8, 7.695, 13.654], [5.373, 3.821, 21.465], [2.519, 2.078, 23.476], [4.0, 2.116, 19.786], [6.133, -0.232, 16.808], [9.286, 8.952, 19.898], [3.024, 0.468, 19.047], [10.632, 7.34, 21.481], [1.436, 3.142, 15.953], [8.096, 3.83, 21.664], [3.963, 5.573, 21.948], [7.766, 2.076, 23.476], [9.214, 5.579, 21.96], [1.376, 3.828, 23.054], [1.002, 6.939, 14.722], [5.378, 0.318, 21.47], [3.564, 9.118, 19.795], [5.328, 5.567, 23.426], [3.029, 7.243, 19.21], [4.251, 0.351, 17.486], [10.244, 7.231, 19.308], [0.366, 9.148, 16.956], [5.324, 2.074, 23.423], [1.324, 8.312, 18.613], [9.697, 6.034, 14.918], [1.381, 7.329, 23.064], [1.376, 0.328, 23.059], [4.102, 5.577, 19.871], [3.965, 9.075, 21.953], [7.771, 5.572, 23.485], [9.209, 2.08, 21.951], [4.912, 4.117, 16.947], [10.581, 9.087, 23.445], [3.96, 2.075, 21.946], [2.818, 3.998, 18.2], [1.812, 0.132, 17.369], [6.644, 3.366, 18.702], [6.734, 3.582, 16.436], [1.419, 1.824, 19.085], [6.621, 3.823, 23.053], [8.562, 0.187, 19.323], [9.218, 9.079, 21.965], [2.85, 7.327, 21.669], [4.702, 3.856, 19.029], [10.417, 3.683, 18.167], [6.512, 1.6, 16.185], [7.621, 9.715, 15.632], [1.946, 8.406, 15.868], [9.537, 7.652, 17.464], [6.881, -0.314, 18.583], [8.23, 7.706, 15.558], [1.653, 0.08, 10.216], [8.294, 4.669, 17.16], [3.121, 10.062, 15.878], [2.993, 4.473, 16.125], [5.894, 7.53, 11.767], [6.417, 6.757, 15.989], [6.451, 5.823, 13.587], [7.943, 1.395, 14.308], [10.129, 4.487, 16.086], [6.39, 0.304, 12.318], [9.083, 5.629, 19.847], [1.539, 8.592, 11.037], [0.475, 0.301, 15.273], [9.313, -0.167, 13.148], [7.761, 8.892, 11.829]]}, "notes_on_the_results": {"known_limit": "Where our DFT code holds a lanthanide's 4f shell in the core, it uses pslibrary's PAW files with an added f projector. That projector was set by agreement with VASP, so a repeat in VASP isn't wholly independent. "}, "run_times": ["melt and quench of 2 cells with the learned potential PET-MAD, 64 runs (164 atoms): 2,202 to 6,378 s each on 4 vCPUs (AMD EPYC, Intel Xeon).", "r²SCAN relaxation in our DFT code, 128 runs (164 atoms): 132 to 704 s each on 16 vCPUs (AMD EPYC, Intel Xeon).", "HSE06 single point in our DFT code, 4 runs (164 atoms): 435 to 778 s each on 16 vCPUs (AMD EPYC)."]}